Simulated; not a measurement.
{"formula": "NdScSb", "space_group": "I4/mmm", "property": "surface energy and work function", "of": {"face": "(1 0 3)", "terminations": ["Sc, with Sb at 0.42 Å beneath it as cut", "Sb, with Nd at 1.22 Å beneath it as cut"]}, "method": {"name": "r²SCAN+rVV10 on a slab", "program": "our DFT code", "known_error": "In our r²SCAN tests on four faces of Fe and Ni, work functions were 0.25 to 1.0 eV too low, and Fe's mean surface energy matched measurement; other magnets' are untested."}, "notes": ["The slab was started in the crystal's magnetic order, and no other was tried at the face.", "The surface stress is rough: in our test on one face of a metal, it went from 0.8 to 1.9 N/m with the mesh and the thickness.", "The moments are sizes, for each element's outermost atoms, however deep those lie. Each is within a sphere whose radius is about 0.4 of its atom's shortest bond, so a change in that bond at the face changes the value by that alone.", "The slab's two sides differ, so its energy and stress are their means, and any pair of numbers is in the order of the terminations.", "The slab is bare and stoichiometric. A learned potential (PET-OMat) chose its cut and starting positions, from which r²SCAN+rVV10 relaxed it, with its middle held. A reconstruction may have been missed, and no other thickness was tried.", "The values leave out spin–orbit coupling.", "The remaining notes are on the crystal's structure and ground state.", "Nd is calculated as trivalent, with its 4f electrons held in the core, so their moment and levels are left out. Its PAW file is pslibrary's, regenerated with an added f projector that was set by agreement with VASP.", "The ground state's values with spin–orbit coupling are our DFT code's without it, plus the changes that VASP finds in r²SCAN, since our DFT code can't add it with our PAW files that hold 4f electrons in the core.", "r²SCAN+rVV10 can give a metal moments that are too large, or that the real one lacks, and can choose the wrong order."], "values": {"mean_surface_energy_J_per_m2": 1.28, "work_function_eV": [3.4, 3.82], "mean_tensile_surface_stress_averaged_over_directions_N_per_m": 1.2, "outer_atoms_move_out_from_slab_middle_A": [{"Sc": -0.05}, {"Sb": -0.11}], "moment_within_spheres_of_topmost_atoms_μB": [{"Sc": 0.54}, {"Sc": 0.26}], "their_moment_within_spheres_in_the_crystal_μB": [{"Sc": 0.52}, {"Sc": 0.52}]}, "structure": {"cell": {"a": 4.453, "c": 16.477}, "sites": [["Nd", "4e", 0, 0, 0.1754], ["Sc", "4c", 0, 0.5, 0], ["Sb", "4e", 0, 0, 0.3735]], "relaxed_in": "r²SCAN+rVV10", "starting_structure": "a calculated one from the Materials Project", "slab": {"atoms": 36, "thickness_A": 10.4, "surface_cell": {"a": 4.45, "b": 21.21, "gamma": 90.0}}}, "ground_state": {"method": "r²SCAN+rVV10", "program": "our DFT code", "energy_above_hull_meV_per_atom": 0, "magnetic_order_without_4f_moments": "antiferromagnetic"}, "notes_on_the_results": {"notes": ["The cut breaks 12.7 Nd–Sb (3.25 to 3.27 Å), 8.5 Nd–Sc (3.65 Å), 4.2 Nd–Nd (4.00 Å), 4.2 Sc–Sb (3.05 Å) and 4.2 Sc–Sc (3.15 Å) bonds per nm², for the two new faces together.", "Another cut of this face gives 1.28 J/m²."]}, "run_times": {"this_property": ["The learned potential PET-OMat, first guess at the structure, which DFT may not use (12 atoms): 9 s on 4 vCPUs (Intel Xeon).", "The learned potential PET-OMat, screening and relaxations of candidate slabs, 3 runs (at most 96 atoms): from 43 s (1 face) to 2.2 min (12 faces) on 16 vCPUs (AMD EPYC), summing to 3.7 min.", "Our DFT code, r²SCAN+rVV10 relaxation in a fixed cell, 6 runs (spin-polarised, cell with vacuum): from 35 s (12 atoms, 81 k-points, 4 steps) to 12 min (36 atoms, 27 k-points, 8 steps) on 16 vCPUs (AMD EPYC), summing to 41 min.", "Our DFT code, r²SCAN+rVV10 single point, 9 runs (spin-polarised): from 26 s (12 atoms, 676 k-points) to 25 min (36 atoms, 52 k-points, cell with vacuum) on 16 vCPUs (AMD EPYC), summing to 72 min.", "Together these used 31 vCPU-hours.", "These runs were for 6 cuts of its faces together."]}}